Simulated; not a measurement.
{"formula": "Mn3Ge", "space_group": "Pm-3n", "property": "optical response and colour of a metal", "method": {"name": "r²SCAN", "program": "dft", "known_error": "In our tests on 21 metals, its reflectance near 633 nm missed the measured one by 4 percentage points in the median, but by 19 to 28 in copper, TiN and AuAl₂, and in an earlier test by 38 in VN."}, "notes": ["The spectrum is that of independent particles, without local fields or spin–orbit coupling. The free electrons' damping isn't calculated, but taken as 0.1 eV. The transitions between bands are smeared by 0.1 eV, and their lifetimes, which would smooth peaks and dips, are left out.", "A reflectance is a flat surface's at normal incidence, and the colour is that of its mirror reflection in daylight. They and ε are means over polarisations. The film is free-standing and has that mean ε, and the sunlight is AM1.5G. The sphere is far smaller than the wavelength, and a value for a range is a mean over photon energy.", "These are the figures of the magnetic order that is given, and can change much with that order. The plasma energy and colour can be far off if the moments are false. Its magnetic order, with its orbitals, has less symmetry than the structure, and so adds to any difference between polarisations. Domains, or warmth, would average that part out.", "The lowest plasmon is taken as the first energy at which ε₁ rises through zero with an ε₂ under 2, or under 5 if that zero is sharp. The strongest peak of energy loss can lie far higher. Over 8 eV ε₁ often grazes zero, so the plasmon can be many eV wide, and another zero could have counted. Its energy hasn't been tested against measurement.", "The remaining notes are on the crystal's structure and ground state.", "A non-collinear magnetic order, of which none was calculated, may be lower.", "r²SCAN can give a metal moments that are too large, or that the real one lacks, and can choose the wrong order.", "r²SCAN's large moments on Mn made several metals' volumes over 5% too large in our tests."], "caution": "The crystal's structure or ground state is in some doubt; see the notes after the results.", "structure": {"cell": {"a": 4.821}, "sites": [["Mn", "6c", 0.25, 0, 0.5], ["Ge", "2a", 0, 0, 0]], "relaxed_in": "r²SCAN", "starting_structure": "a calculated one from the Alexandria database"}, "values": {"unscreened_plasma_energy_of_free_electrons_eV": 1.97, "polarisation_of_plasmon_and_onset": "in the direction in which the crystal conducts best", "lowest_plasmon_eV": 18.12, "interband_onset_eV": null, "reflectance_percent": {"450 nm": 48, "550 nm": 47, "633 nm": 48, "650 nm": 48}, "permittivity_at_633_nm": {"ε1": 2.7, "ε2": 16}, "interband_ε2": {"0.5 eV": 76, "0.75 eV": 60, "1 eV": 41, "1.25 eV": 30, "1.5 eV": 20, "2 eV": 16, "3 eV": 15, "5 eV": 9.9}, "colour_CIELAB": {"L*": 74, "a*": -1, "b*": -1, "C*": 1}, "sunlight_absorbed_by_an_opaque_piece_percent": 45, "daylight_through_a_10_nm_film_percent": 27, "width_of_hyperbolic_range_eV": null, "absorption_of_a_small_sphere_in_water_um2_per_um3": {"400 to 700 nm": 14, "700 to 1350 nm": 6.0}, "mean_interband_ε2_from_800_to_2500_nm": 43}, "ground_state": {"method": "r²SCAN", "program": "dft", "energy_above_hull_meV_per_atom": 74, "magnetic_order": "antiferromagnetic", "kind_of_order_is_decided_in_this_method": false}, "notes_on_the_results": {"notes": ["The free electrons' plasma energy is 1.97 eV (2.2 at 55° from c, 1.8 at 45° from b and 1.8 at 35° from a). The plasmon is given for light polarised in the direction in which the crystal conducts best. That polarisation's ε₁ first rises through zero at 1.53 eV, but with an ε₂ of 18 that is too damped to count as a plasmon. The lowest zero that is sharp, or has little loss, is the plasmon at 18.12 eV.", "For light polarised in the direction in which the crystal conducts best, the ε₂ of the transitions between bands is already over 1 at 0.3 eV, the lowest energy that is looked at, so no onset is given. A clear window, in which it stays under 1 just above the plasmon, is looked for only where the plasmon lies under 5 eV.", "The absorption of a small sphere of it in water has no strong, clear peak between 0.5 and 5 eV, but rises to 51 μm² per μm³ by 5 eV. The sphere's plasmon needs ε₁ near −3.5 and a small ε₂.", "From 0.3 eV, the lowest energy that is looked at, to 0.78 eV, ε₁ is negative for one polarisation and positive for another, and that is the widest of several such stretches. But to count as hyperbolic it has to be larger in size than ε₂ in both, and no such range is 0.05 eV wide. Within that stretch it comes nearest at 0.56 eV, where ε is −15 + 59i at 55° from c and 11 + 79i at 45° from b.", "The order of its spins splits polarisations that the structure makes alike, so its contrast between polarisations and any hyperbolic range may owe something to that order, and aren't given as values.", "The remaining notes are on the crystal's structure and ground state.", "Another structure of this formula, one from our own calculations in space group I4/mmm, lies 68 meV per atom below the crystal.", "Another structure of this formula, one from the Materials Project in space group Pm-3m, lies 53 meV per atom below the crystal.", "The magnetic order is undecided, since the lowest states are too close to rank with confidence.", "In its magnetic order, a distortion strains the crystal by up to 1.8% and shifts atoms by up to 0.05 Å, which is averaged out in the structure that is given."]}, "run_times": {"this_property": ["r²SCAN single point with independent-particle optics (16 atoms, 432 k-points, 249 bands, k·p interpolation between the k-points, spin-polarised): 2.8 min on 16 vCPUs (AMD EPYC)."]}}